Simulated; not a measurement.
{"formula": "Ag3Ge5P6", "space_group": "I-43m", "property": "spin–orbit splittings at the band edges", "method": {"name": "r²SCAN with spin–orbit coupling", "program": "dft", "known_error": "In our tests on 11 semiconductors with no atom heavier than tellurium, r²SCAN's split-off energies were typically 5% under the measured ones (in Carrier and Wei, arXiv:cond-mat/0403409), while its gaps are usually too narrow, and its spin splittings have had only one test against measurement (Sakano et al., arXiv:1205.3005)."}, "notes": ["The bands, and so the gap, were made self-consistent with spin–orbit coupling, with no atom moved.", "Coordinates of k are in the reciprocal axes of the conventional cell."], "values": {"r²SCAN_gap_without_the_coupling_eV": 0.68, "r²SCAN_gap_with_the_coupling_eV": 0.68, "valence_top_at": "near k = (0.75, 0.23, 0.23)", "conduction_bottom_at": "near k = (0.69, 0, 0)", "valence_spin_splitting_meV": 0, "conduction_spin_splitting_meV": 0}, "measured": ["Measured: band gap 0.76 eV (single crystal, p-type)."], "structure": {"cell": {"a": 10.358}, "sites": [["Ag", "12e", 0.1951, 0, 0], ["Ge", "8c", 0.2123, 0.2123, 0.2123], ["Ge", "12d", 0.25, 0.5, 0], ["P", "24g", 0.1284, 0.1284, 0.6391]], "relaxed_in": "r²SCAN", "starting_structure": "a measured one from the Crystallography Open Database"}, "ground_state": {"method": "r²SCAN", "program": "dft", "energy_above_hull_meV_per_atom": 0, "magnetic_order": "none"}, "notes_on_the_results": {"notes": ["Without the coupling, neither edge is a threefold level that lies clear of the other bands, so no split-off energy is given.", "Spins at the valence edge: the band's two branches lie within 1 meV of each other. The edge is a valley away from the k-points at which time reversal makes them meet, so it has no linear coefficient.", "Spins at the conduction edge: the band's two branches lie within 1 meV of each other. The edge lies 0.189 Å⁻¹ from H, where time reversal makes them meet, and 322 meV lower than the band there. That is more than the splitting, so the edge has been moved by something else, and no linear coefficient describes it.", "The remaining notes are on the crystal's structure and ground state.", "At its size, the gap in r²SCAN is typically 20 to 40% too narrow, by our tests, and can be under half the real one."]}, "run_times": {"this_property": ["r²SCAN+SOC single point with band energies (28 atoms, 3×3×3 k-mesh, with a search for the band edges over many further k-points): 83 s on 16 vCPUs (AMD EPYC)."]}}